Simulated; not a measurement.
{"formula": "La6NiZn5", "space_group": "Immm", "property": "Bader charges", "method": {"name": "r²SCAN, with Bader's analysis of the density", "program": "our DFT code", "known_error": "In our tests on over 100 crystals, our DFT code's and VASP's mean charges of an element differed by 0.01 e in the median, and by about 0.3 e at most, in perchlorates, where our DFT code's match a calculation with all the electrons."}, "notes": ["Sites are numbered by element in the order of the structure's list, and are given only where an element's atoms differ by 0.05 e or more.", "A Bader charge is not an oxidation state: in a salt it's usually smaller, and in an alloy it also counts how the atoms share the space.", "Our own script averages the atoms' charges, and gives any maximum of the density on a bond between two like atoms of a non-metal or metalloid to those atoms.", "Electrons between the atoms, as in an electride, count as an atom's unless the density has a maximum there."], "structure": {"cell": {"a": 5.249, "b": 7.432, "c": 15.748}, "sites": [["La", "4g", 0, 0.2339, 0], ["La", "8l", 0, 0.2612, 0.3412], ["Ni", "2b", 0, 0.5, 0.5], ["Zn", "2c", 0.5, 0.5, 0], ["Zn", "4i", 0, 0, 0.1829], ["Zn", "4j", 0.5, 0, 0.3294]], "relaxed_in": "r²SCAN", "starting_structure": "a calculated one from the Alexandria database"}, "values": {"mean_charges_e": {"La": 1.14, "Ni": -1.5, "Zn": -1.06}, "charges_of_unlike_sites_e": {"Zn1": -1.11, "Zn2": -1.09, "Zn3": -1.01}, "mean_basin_volumes_Å3": {"La": 25.0, "Ni": 25.5, "Zn": 26.3}}, "ground_state": {"method": "r²SCAN", "program": "our DFT code", "energy_above_hull_meV_per_atom": 20, "magnetic_order": "none"}, "run_times": {"this_property": ["Our DFT code, r²SCAN single point with Bader charges (12 atoms, 320 k-points): 20 s on 16 vCPUs (AMD EPYC)."]}}